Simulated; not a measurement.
{"formula": "BaAgSeBr", "space_group": "R-3m", "property": "band gap", "method": {"name": "HSE06, without phonons or spin–orbit coupling, but for the values that name the coupling", "program": "dft", "known_error": "In our tests on 80 compounds of Cu or Ag, HSE06 missed the measured gap by 0.35 eV on average, and was usually too narrow."}, "structure": {"cell": {"a": 4.633, "c": 40.244}, "sites": [["Ag", "6c", 0, 0, 0.1902], ["Ba", "6c", 0, 0, 0.4096], ["Se", "6c", 0, 0, 0.1225], ["Br", "6c", 0, 0, 0.2991]], "relaxed_in": "r²SCAN+rVV10", "starting_structure": "a calculated one from the Alexandria database"}, "values": {"band_gap_eV": 2.49, "gap_type": "direct", "valence_top_at": "Γ", "conduction_bottom_at": "Γ", "least_direct_gap_eV": 2.49, "band_gap_with_spin_orbit_eV": 2.41}, "ground_state": {"method": "r²SCAN+rVV10", "program": "dft", "energy_above_hull_meV_per_atom": 84, "band_gap_eV": 1.9, "magnetic_order": "none"}, "notes_on_the_results": {"notes": ["The gap with spin–orbit coupling is HSE06's, less the 0.08 eV that the coupling takes from the gap in r²SCAN on this structure."]}, "run_times": {"this_property": ["HSE06 single point with band energies (8 atoms, 49 k-points, bands at 3 k-points): 30 s on 16 vCPUs (Intel Xeon).", "r²SCAN single point, 2 runs (8 atoms): 6 s (49 k-points) and 11 s (169 k-points) on 4 vCPUs (Intel Xeon).", "r²SCAN single point with band energies, 2 runs (8 atoms, 49 k-points): 7 s (bands at 3 k-points) and 18 s (bands at 45 k-points) on 4 vCPUs (Intel Xeon).", "r²SCAN+SOC single point with band energies (8 atoms, 49 k-points, with a search for the band edges over many further k-points): 10 s on 16 vCPUs (Intel Xeon).", "Together these used 13 vCPU-minutes.", "Of these, the runs added for a study of the band edges with spin–orbit coupling (methods run: r²SCAN, r²SCAN+SOC) used 5.5 vCPU-minutes.", "A calculation may also rest on runs that weren't added for it."]}}